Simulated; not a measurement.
{"formula": "K3PrTm2Te6", "space_group": "C2/m", "property": "orbital make-up of the electronic states", "method": {"name": "r²SCAN+rVV10, with Löwdin's projections of the states", "program": "our DFT code", "known_error": "In our tests on 61 crystals, our DFT code and VASP agreed within 0.05 eV on a centre and 1 point on a share nine times in ten, but another choice of orbitals often changes a share by 10 to 60% of itself, and typically moves a centre by 0.1 eV, or by 0.3 for an early metal's d and 0.7 for a metal's p."}, "notes": ["Our DFT code projects the states on free atoms' orbitals, made orthogonal by Löwdin's method, and our own script averages over energy, so counts and shares are approximate.", "A shell's centre is the mean energy of the middle 80% of its filled states, over all its element's atoms, and its marks are the means around their 10% and 90% points. Its count includes its share of the bonds, so a formally empty shell has one too.", "Energies are from the valence-band top, and states are counted down to −17 eV. A shell may have gaps between its marks, so its centre is a mean and needn't be a level. Weight in a distant band can pull a mark far out, and the centre too.", "The shares of the highest filled and the lowest empty state are means over any states that are degenerate with them. Those within 0.3 eV can differ, since a flatter band nearby can outweigh that state.", "The rest of the states lies in shells that aren't named, such as most elements' outer s, or in no orbital, as between the atoms. Most metals' empty p shells aren't projected on, so their neighbours' counts and shares take in part of that weight.", "The d shells of Pr and Tm are wide enough to take in part of the neighbours' states, so their weight in the filled states can be too high.", "These states are calculated without spin–orbit coupling, which would split Te 5p.", "The remaining notes are on the crystal's structure and ground state.", "Pr and Tm are calculated as trivalent, with their 4f electrons held in the core, so those moments and levels are left out. Their PAW files are pslibrary's, regenerated with an added f projector that was set by agreement with VASP.", "Tm's empty 4f level may really lie below the conduction band, and narrow the gap.", "The gap in r²SCAN+rVV10 is typically 20 to 30% too narrow, by our tests.", "With spin–orbit coupling a gap in r²SCAN+rVV10 is usually too narrow, so it needn't be nearer the real one than the gap without.", "The ground state's values with spin–orbit coupling are our DFT code's without it, plus the changes that VASP finds in r²SCAN, since our DFT code can't add it with our PAW files that hold 4f electrons in the core."], "caution": "The crystal's structure or ground state is in some doubt; see the notes after the results.", "structure": {"cell": {"a": 7.753, "b": 13.433, "c": 8.506, "beta": 107.73}, "sites": [["K", "2a", 0, 0, 0], ["K", "4g", 0, 0.3375, 0], ["Pr", "2d", 0, 0.5, 0.5], ["Tm", "4h", 0, 0.1673, 0.5], ["Te", "4i", 0.2244, 0, 0.711], ["Te", "8j", 0.2439, 0.3271, 0.7127]], "relaxed_in": "r²SCAN+rVV10", "starting_structure": "a calculated one from the Alexandria database"}, "values": {"filled_shells": {"K 3p": {"electrons_per_atom": 6.0, "centre_eV": -13.8, "lower_mark_eV": -13.9, "upper_mark_eV": -13.8}, "Pr 5d": {"electrons_per_atom": 1.9, "centre_eV": null, "lower_mark_eV": null, "upper_mark_eV": -1.2}, "Tm 5d": {"electrons_per_atom": 1.8, "centre_eV": null, "lower_mark_eV": null, "upper_mark_eV": -1.2}, "Te 5s": {"electrons_per_atom": 1.7, "centre_eV": -10.14, "lower_mark_eV": -10.5, "upper_mark_eV": -9.7}, "Te 5p": {"electrons_per_atom": 4.8, "centre_eV": -1.71, "lower_mark_eV": -2.9, "upper_mark_eV": -0.7}}, "shares_within_0.3_eV_of_the_valence_band_top_percent": {"Te 5p": 94, "Tm 5d": 2, "Pr 5d": 1, "the rest": 2}, "shares_within_0.3_eV_of_the_conduction_band_bottom_percent": {"Tm 5d": 42, "Pr 5d": 37, "Te 5p": 8, "the rest": 14}, "shares_of_the_highest_filled_state_percent": {"Te 5p": 99, "the rest": 1}, "shares_of_the_lowest_empty_state_percent": {"Tm 5d": 43, "Pr 5d": 36, "Te 5p": 6, "the rest": 15}}, "ground_state": {"method": "r²SCAN+rVV10", "program": "our DFT code", "energy_above_hull_meV_per_atom": 5, "magnetic_order_without_4f_moments": "none"}, "notes_on_the_results": {"notes": ["Part of Pr 5d lies far down, among the s bands, which pull its lower mark down to −8.2 eV, and can pull its centre too, which comes out at −2.38 eV, so neither is given as a value.", "Part of Tm 5d lies far down, among the s bands, which pull its lower mark down to −9.2 eV, and can pull its centre too, which comes out at −2.55 eV, so neither is given as a value.", "The highest energy at which K 3p holds most of the states is −13.74 eV, and the next band begins 2.85 eV above that.", "The remaining notes are on the crystal's structure and ground state.", "The ground state's band edges weren't searched for again with spin–orbit coupling, so its gap with that may be too wide."]}, "run_times": {"this_property": ["Our DFT code, r²SCAN+rVV10 single point with density of states (12 atoms, 48 k-points, 567-point k-mesh for the density of states): 97 s on 16 vCPUs (Intel Xeon)."]}}